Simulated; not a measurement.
{"material": "amorphous La₀.₉Ti₀.₁O₁.₅₅ on monolayer WSe₂", "family": "amorphous insulators on monolayer channels", "design": {"channel": "WSe2", "host": "La", "guest": "Ti", "share": 0.1, "nitrogen": 0}, "what": "one cell of amorphous La₀.₉Ti₀.₁O₁.₅₅", "formula": "La32Ti4O56", "method": "Quenched from the melt with the learned potential PET-MAD, which also gave the vibrations, and relaxed with its cell in r²SCAN (our DFT code). The gap with vibrations is from one snapshot, so its difference from the gap at rest is noisy. A gap is at Γ. It passes over one filled level for every 20 anions, and up to as many empty ones that are spread over fewer than ten atoms. The optical permittivity is from r²SCAN in VASP.", "check_against_measurements": {"summary": "This method failed its check, against 20 barriers for holes by photoemission on MoS₂ and WS₂ of one or more layers. A change of insulator was 1.31 eV off (root mean square), where 0.5 was allowed and predicting no change gives 1.28. The values were 1.0 eV off, and the worst, one each of TiO₂ and ZnO, 2.5 eV. Three changes of channel on silica were 0.95 eV off, against 0.57. Six conduction edges by internal photoemission were from 0.4 eV too low to 1.4 eV too high. These figures are from before hydrogen was tethered to the anions in the melt. The channel's gap, which the barrier for electrons subtracts, is unchecked, as are the density, the permittivity and the bonds.", "properties": {}}, "caveats": ["By our own rule, a cell is partly crystallised if its cations' strongest Bragg peak is over half a perfect crystal's. Glassy ones have 0.15 to 0.4 of it, and some lie between.", "The hybrid's gaps of these glasses can miss those of real films by about 2 eV either way. Silica's is 9.9 eV against a measured 8.9 (Afanas'ev and Stesmans, 2000)."], "quench_ps": 14.1, "partly_crystallised": false, "density_g_cm3": 6.016, "optical_permittivity_zz": 4.348, "gap_ev": {"r2scan": 3.795, "hse06": 4.812, "dielectric_dependent_pbe0": 5.379, "dielectric_dependent_pbe0_with_vibrations": 5.077}, "cations": {"La": {"anions_around": 6.688, "median_bond_angstrom": 2.473}, "Ti": {"anions_around": 4.5, "median_bond_angstrom": 1.844}}, "largest_force_left_ev_angstrom": 0.024, "structure_from_learned_potential": {"lattice_angstrom": [[11.454, 0.0, 0.0], [0.0, 11.454, 0.0], [0.0, 0.0, 11.454]], "sites_fractional": [["La", 0.6314, 0.5817, 0.98], ["O", 0.306, 0.0019, 0.8774], ["O", 0.6411, 0.4858, 0.1797], ["La", 0.1766, 0.8948, 0.0017], ["La", 0.7862, 0.3398, 0.1528], ["O", 0.8091, 0.4559, 0.3997], ["La", 0.5962, 0.0831, 0.3186], ["O", 0.8526, 0.0816, 0.7843], ["O", 0.432, 0.9506, 0.3679], ["O", 0.4251, 0.2015, 0.6007], ["O", 0.6567, 0.9757, 0.5134], ["La", 0.0495, 0.7731, 0.2385], ["O", 0.1142, 0.7054, 0.0516], ["O", 0.9393, 0.1876, 0.2669], ["La", 0.0303, 0.5623, 0.4723], ["La", 0.4605, 0.3751, 0.1622], ["O", 0.7333, 0.9104, 0.2798], ["La", 0.4734, 0.3823, 0.7732], ["La", 0.0816, 0.3859, 0.2158], ["O", 0.2724, 0.305, 0.7756], ["O", 0.7586, 0.9616, 0.0112], ["La", 0.1065, 0.432, 0.7384], ["O", 0.2403, 0.8908, 0.2109], ["O", 0.6098, 0.242, 0.82], ["O", 0.9193, 0.714, 0.3864], ["O", 0.9758, 0.2754, 0.6682], ["O", 0.8653, 0.7469, 0.1351], ["La", 0.234, 0.9148, 0.4485], ["La", 0.438, 0.8133, 0.1899], ["La", 0.5949, 0.1189, 0.9882], ["La", 0.8555, 0.9092, 0.4659], ["Ti", 0.9803, 0.1132, 0.6927], ["O", 0.9328, 0.5121, 0.1789], ["O", 0.1588, 0.5828, 0.2996], ["La", 0.8807, 0.2773, 0.4737], ["O", 0.4719, 0.4897, 0.6056], ["O", 0.5063, 0.9952, 0.1325], ["La", 0.0545, 0.7792, 0.7104], ["La", 0.3299, 0.0937, 0.1986], ["La", 0.3244, 0.6327, 0.6064], ["O", 0.3897, 0.4535, 0.3665], ["O", 0.8897, 0.0904, 0.5552], ["O", 0.3862, 0.607, 0.1752], ["La", 0.7899, 0.3339, 0.8179], ["O", 0.6288, 0.7541, 0.1156], ["O", 0.0089, 0.9624, 0.1418], ["O", 0.5838, 0.9954, 0.8082], ["O", 0.7199, 0.3443, 0.6198], ["O", 0.2087, 0.48, 0.5662], ["La", 0.626, 0.1413, 0.6329], ["La", 0.7634, 0.6218, 0.2916], ["Ti", 0.3185, 0.5851, 0.3136], ["O", 0.3568, 0.7786, 0.9913], ["O", 0.7844, 0.6922, 0.8748], ["O", 0.6511, 0.4946, 0.7986], ["O", 0.2564, 0.4024, 0.125], ["O", 0.9638, 0.5726, 0.6763], ["La", 0.269, 0.0999, 0.7172], ["La", 0.218, 0.2651, 0.9686], ["La", 0.7432, 0.6178, 0.6689], ["La", 0.9414, 0.6043, 0.9892], ["O", 0.0072, 0.8825, 0.8793], ["O", 0.146, 0.739, 0.5286], ["O", 0.3592, 0.8734, 0.6266], ["O", 0.2199, 0.634, 0.7807], ["O", 0.4008, 0.2144, 0.0367], ["O", 0.595, 0.7618, 0.7058], ["O", 0.133, 0.1513, 0.1205], ["O", 0.0346, 0.9466, 0.366], ["O", 0.075, 0.3624, 0.4106], ["O", 0.0938, 0.4485, 0.9417], ["La", 0.9429, 0.0758, 0.9803], ["La", 0.2902, 0.2991, 0.462], ["La", 0.7624, 0.8836, 0.8088], ["Ti", 0.0519, 0.0747, 0.2597], ["O", 0.1881, 0.1186, 0.3541], ["O", 0.6513, 0.6475, 0.4678], ["O", 0.0837, 0.1447, 0.8355], ["O", 0.1027, 0.0073, 0.6363], ["O", 0.6742, 0.225, 0.4316], ["O", 0.8013, 0.2159, 0.9921], ["La", 0.5368, 0.8198, 0.5094], ["La", 0.6036, 0.4217, 0.4653], ["O", 0.8628, 0.809, 0.6446], ["La", 0.4426, 0.8555, 0.8184], ["O", 0.7959, 0.4582, 0.9833], ["La", 0.2709, 0.5835, 0.9912], ["Ti", 0.7492, 0.8562, 0.1311], ["O", 0.6208, 0.2288, 0.165], ["O", 0.4171, 0.2262, 0.3171], ["O", 0.3669, 0.712, 0.3981], ["O", 0.4504, 0.4793, 0.9566]]}, "structure_after_r2scan": {"lattice_angstrom": [[11.296, 0.145, 0.263], [0.145, 11.419, -0.017], [0.263, -0.017, 11.847]], "sites_fractional": [["La", 0.6299, 0.6007, 0.943], ["O", 0.3077, 0.009, 0.8798], ["O", 0.6307, 0.4625, 0.2629], ["La", 0.1807, 0.8919, 0.9963], ["La", 0.7768, 0.3238, 0.1691], ["O", 0.807, 0.4921, 0.4651], ["La", 0.596, 0.0881, 0.3118], ["O", 0.8521, 0.0894, 0.7846], ["O", 0.4135, 0.961, 0.3621], ["O", 0.4154, 0.2288, 0.5876], ["O", 0.6441, 0.9942, 0.499], ["La", 0.0511, 0.7755, 0.2341], ["O", 0.1128, 0.7009, 0.0458], ["O", 0.9446, 0.1985, 0.2625], ["La", 0.025, 0.5644, 0.4802], ["La", 0.4604, 0.377, 0.1586], ["O", 0.7264, 0.9112, 0.2738], ["La", 0.4913, 0.3842, 0.7508], ["La", 0.0844, 0.3758, 0.2283], ["O", 0.2898, 0.3119, 0.7888], ["O", 0.7632, 0.9527, 0.0134], ["La", 0.1097, 0.4189, 0.7412], ["O", 0.2394, 0.8938, 0.1901], ["O", 0.614, 0.2413, 0.8263], ["O", 0.9263, 0.714, 0.3834], ["O", 0.9582, 0.2853, 0.6682], ["O", 0.867, 0.7376, 0.1503], ["La", 0.2058, 0.9309, 0.4612], ["La", 0.4361, 0.8073, 0.1782], ["La", 0.5931, 0.1129, 0.9867], ["La", 0.8396, 0.8926, 0.4667], ["Ti", 0.983, 0.1286, 0.6885], ["O", 0.9179, 0.4851, 0.201], ["O", 0.1523, 0.5863, 0.3034], ["La", 0.8753, 0.2789, 0.4728], ["O", 0.508, 0.5284, 0.5983], ["O", 0.5098, 0.9885, 0.1327], ["La", 0.0397, 0.7435, 0.7329], ["La", 0.3306, 0.0913, 0.1981], ["La", 0.3203, 0.6295, 0.5982], ["O", 0.372, 0.4536, 0.3689], ["O", 0.8806, 0.0897, 0.564], ["O", 0.3834, 0.6009, 0.171], ["La", 0.794, 0.3318, 0.836], ["O", 0.6335, 0.7435, 0.1135], ["O", 0.9989, 0.9631, 0.1385], ["O", 0.5914, 0.9881, 0.8067], ["O", 0.688, 0.3057, 0.6019], ["O", 0.2123, 0.47, 0.5721], ["La", 0.6701, 0.1177, 0.6562], ["La", 0.7608, 0.6174, 0.3081], ["Ti", 0.3135, 0.5869, 0.31], ["O", 0.3646, 0.7713, 0.9831], ["O", 0.8312, 0.6867, 0.886], ["O", 0.6748, 0.4851, 0.7834], ["O", 0.2545, 0.4, 0.1196], ["O", 0.9648, 0.5595, 0.6772], ["La", 0.2856, 0.1119, 0.7177], ["La", 0.2248, 0.2617, 0.9702], ["La", 0.7348, 0.6108, 0.6374], ["La", 0.9381, 0.5837, 0.014], ["O", 0.0171, 0.8944, 0.8675], ["O", 0.1385, 0.7484, 0.5511], ["O", 0.3622, 0.8806, 0.6293], ["O", 0.2217, 0.6244, 0.7772], ["O", 0.4022, 0.21, 0.0415], ["O", 0.6113, 0.7348, 0.7803], ["O", 0.1347, 0.1419, 0.1119], ["O", 0.0263, 0.9488, 0.3606], ["O", 0.0658, 0.3649, 0.4183], ["O", 0.0896, 0.4442, 0.9391], ["La", 0.947, 0.0713, 0.9712], ["La", 0.2747, 0.2873, 0.4577], ["La", 0.7727, 0.8683, 0.8223], ["Ti", 0.0464, 0.0736, 0.2481], ["O", 0.1767, 0.1241, 0.3387], ["O", 0.68, 0.7261, 0.4696], ["O", 0.0825, 0.1622, 0.8192], ["O", 0.1303, 0.0701, 0.6034], ["O", 0.7096, 0.243, 0.3674], ["O", 0.8075, 0.2132, 0.9973], ["La", 0.5137, 0.8455, 0.4881], ["La", 0.5794, 0.3896, 0.4503], ["O", 0.8551, 0.8036, 0.6451], ["La", 0.4432, 0.8537, 0.813], ["O", 0.7682, 0.46, 0.0027], ["La", 0.2737, 0.5765, 0.9821], ["Ti", 0.7497, 0.8495, 0.1334], ["O", 0.6103, 0.222, 0.1516], ["O", 0.4215, 0.2318, 0.3147], ["O", 0.3622, 0.7135, 0.3894], ["O", 0.4591, 0.4822, 0.9392]]}, "run_times": ["r²SCAN and HSE06 on the channel in our DFT code, 2 runs (3 to 12 atoms): 24 to 45 s each on 16 vCPUs (AMD EPYC, Intel Xeon).", "melt, quench and vibrations of the glass with PET-MAD, 6 runs (92 atoms): 1,781 to 1,910 s each on 4 vCPUs (AMD EPYC).", "r²SCAN relaxation of the glass in our DFT code, 6 runs (92 atoms): 167 to 620 s each on 16 vCPUs (AMD EPYC).", "levels of the glass in our DFT code, once with HSE06 and twice with dielectric-dependent PBE0, 6 runs (92 atoms): 241 to 458 s each on 16 vCPUs (AMD EPYC, Intel Xeon).", "melt and quench of the film with PET-MAD, 16 runs (119 atoms): 1,855 to 2,255 s each on 4 vCPUs (AMD EPYC).", "relaxation of the sheet on the film with PET-MAD and D3, 16 runs (155 atoms): 254 to 680 s each on 4 vCPUs (AMD EPYC).", "r²SCAN+rVV10 relaxation of the stack in our DFT code, 15 runs (155 atoms): 105 to 240 s each on 16 vCPUs (AMD EPYC, Intel Xeon).", "r²SCAN+rVV10 relaxation of the stack in our DFT code, with no result as it stopped with an error, 2 runs: 330 to 452 s each on 16 vCPUs (AMD EPYC)."]}